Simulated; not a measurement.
{"formula": "ScMoO2", "space_group": "C2/c", "property": "band gap", "method": {"name": "HSE06, without phonons or spin–orbit coupling", "program": "our DFT code", "known_error": "In our tests HSE06 left no gap in two magnets that are measured to have one of about 1 eV or more."}, "notes": ["The calculation keeps the crystal's symmetry, so it could miss a gap that needs orbitals or charges to order, or atoms to pair.", "Spin–orbit coupling, which is left out, can open a gap in a partly filled 4d or 5d shell.", "An atomic sphere holds only a third to three quarters of a 4d or 5d ion's spin.", "The remaining notes are on the crystal's structure and ground state.", "In r²SCAN+U, our DFT code puts Mo₂O₃, of which our lists have no measured sample, 0.2 eV per Mo below a mixture of Mo and MoO₂, with the metal at its fitted energy. VASP, whose U acts on other orbitals, puts it 0.1 eV above. So the energy of a reaction in which trivalent Mo changes its valence is unsure by a few tenths of an eV per Mo, which can bear on the energy above the hull.", "A non-collinear magnetic order, of which none was calculated, may be lower.", "The gap in r²SCAN+U may be too narrow, but a U on Mo or W can also open a gap in a crystal that is really a metal.", "r²SCAN+U can choose the wrong magnetic order, or give one to a crystal that really has none."], "caution": "The crystal's structure or ground state is in some doubt; see the notes after the results.", "values": {"band_gap_eV": 0.0, "sizes_of_the_largest_moments_within_atomic_spheres_μB": {"Mo": 1.91}}, "structure": {"cell": {"a": 12.768, "b": 3.187, "c": 5.553, "beta": 98.29}, "sites": [["Sc", "4c", 0.25, 0.25, 0], ["Mo", "4e", 0, 0.2039, 0.25], ["O", "8f", 0.1681, 0.2461, 0.3057]], "relaxed_in": "r²SCAN+U (U = 2.7 eV on Mo)", "starting_structure": "a calculated one from the Alexandria database"}, "ground_state": {"method": "r²SCAN+U", "program": "our DFT code", "energy_above_hull_meV_per_atom": 277, "band_gap_eV": 0.4, "magnetic_order": "antiferromagnetic"}, "notes_on_the_results": {"notes": ["The bands touch, cross or nearly do, so any gap is under 0.05 eV.", "The band edges aren't followed once the gap has closed, so how far the bands overlap or have crossed is unknown.", "The remaining notes are on the crystal's structure and ground state.", "The crystal's relaxation began in space group R-3m with 4 atoms in the primitive cell, and didn't keep that symmetry.", "The lowest calculated mixture of competing phases rests on the fitted energy of Mo, with which that metal's compounds are usually off by 0.1 eV for each of its atoms, and seldom by over 0.3. Alloys and other metal-rich compounds of Mo are left out in r²SCAN+U, and one of them might lower the mixture.", "A U works against bonds between atoms of Mo or W, and favours moments in their place: in our tests with r²SCAN, it removed the pairs of MoO₂'s measured structure, and took the real La₂Mo₂O₇ from 9 to 67 meV per atom above the hull. Here such atoms have moments and lie near enough to bond, so those moments, the structure and any gap may be false, and the crystal may seem more stable than it is."]}, "run_times": {"this_property": ["Our DFT code, HSE06 single point with band energies (16 atoms, 36 k-points, bands at 5 k-points, spin-polarised): 30 s on 16 vCPUs (AMD EPYC 9R05).", "Our DFT code, PBEsol+U single point, 2 runs (16 atoms, 18 k-points, spin-polarised): 8 to 9 s each on 4 vCPUs.", "Our DFT code, PBEsol+U search for the lowest filling of the orbitals (16 atoms, 18 k-points, spin-polarised, light settings): 11 s on 4 vCPUs (AMD EPYC 9R05).", "Our DFT code, HSE06 single point (16 atoms, 36 k-points, spin-polarised): 1.7 min on 16 vCPUs (AMD EPYC).", "Together these used 37 vCPU-minutes."]}}